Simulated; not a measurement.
{"material": "amorphous Ge₁₅Te₈₅", "family": "infrared chalcogenide glasses", "design": {"base": "Te", "second": "Ge", "second_percent": 15, "third": null, "third_percent": 0, "fourth": null, "fourth_percent": 0}, "nominal_atomic_percent": {"Ge": 15.0, "Te": 85.0}, "method": "One cell of this glass, which learned potentials quenched from the melt and DFT then relaxed. One cell's values scatter about the glass's. The melts were cooled under a load, which was chosen to bring six trial glasses near their measured densities. So fast a quench leaves more disorder than a real glass has, and the composition may really crystallise or unmix. VASP then calculated the cells in r²SCAN+rVV10 at one k-point, without spin. A cell counts as relaxed if no force is over 0.15 eV/Å. A learned potential proposes how the ions follow a strain or a field, and directions in which it slides are pinned. That can leave one cell's modulus a fifth too high. The moduli are Voigt's averages, an upper bound. Neighbours are counted within 0.4 Å of the sum of their covalent radii but not across four-membered rings, and their means are over the atoms. The mean bond length averages each kind of bond's median. The formation energy is from the elements' crystals and molecules, whose runs had their own cutoff and k-meshes, with no correction. The electrons' responses are plain r²SCAN's. The spectrum is of independent electrons on a finer mesh, with the empty bands raised by HSE06's shift. Tauc's line is fitted where α is 100,000 to 400,000 per cm. The index is at 1550 nm, from that spectrum alone. The index leaves out the defects' absorption, below the Tauc gap or under 0.25 eV in r²SCAN. A nearly gapless cell's index can be a fifth from the others'.", "check_against_measurements": {"summary": "Against measurements on chalcogenide films and glasses, this method's mean error, and its root-mean-square error in a change, were: density 3% low and 4% (32 cases, and 1 with no value); Young's modulus 14% low and 20% (32 cases); index 7% high and 11% (18 cases); dielectric constant κ 4% high and 24% (8 cases, and 2 with no value); Tauc gap 22% low and 29% (27 cases). Over amorphous materials of all sorts, they were 1% high and 2% for 50 bond lengths, and 1% high and 13% for 53 coordination numbers. Between like materials the Tauc gap did no better than predicting no change. There were too few cases to judge dielectric constant κ. No formation energy or thermal conductivity was compared.", "properties": {"density": {"bar": "met", "least_change_taken_as_resolved": "10%"}, "Young's modulus": {"bar": "missed, with an error in a change of 20%, against a bar of 13% and 44% for predicting no change", "least_change_taken_as_resolved": "22%"}, "refractive index": {"bar": "missed, with an error in a change of 11%, against a bar of 3.5% and 22% for predicting no change", "least_change_taken_as_resolved": "13%"}, "mean bond length": {"bar": "missed, with an error in a change of 2.7% among films, against a bar of 2% and 22% for predicting no change", "least_change_taken_as_resolved": "4%"}, "mean coordination number": {"bar": "missed, with an error in a change of 13% (15% among films), against a bar of 10% and 69% for predicting no change", "least_change_taken_as_resolved": "17%"}}, "failed": {"Tauc gap, between like materials": "an error in a change of 29%, against a bar of 9% and 24% for predicting no change"}}, "atoms_in_the_cell": {"Ge": 15, "Te": 85}, "density_g_per_cm3": 5.674, "youngs_modulus_gpa": 21.414, "mean_coordination": 2.56, "mean_bond_length_angstrom": 2.784, "formation_energy_ev_per_atom": 0.091, "bulk_modulus_gpa": 18.431, "shear_modulus_gpa": 8.196, "failures": [], "structure_from_the_learned_potential": {"cubic_cell_side_angstrom": 15.062, "positions_angstrom": {"Ge": [[11.277, 5.813, 11.736], [13.699, 9.861, 12.502], [2.499, 13.58, 6.442], [5.61, 10.645, 14.068], [1.77, 2.935, 11.708], [3.918, 14.839, 4.745], [9.973, 9.212, 13.587], [4.809, 7.399, 2.803], [14.48, 2.348, 14.565], [4.253, 2.544, 0.74], [2.508, 3.329, 7.349], [4.268, 5.192, 10.485], [13.945, 8.95, 8.46], [9.434, 9.113, 5.416], [14.648, 4.19, 10.266]], "Te": [[1.055, 4.177, 0.353], [13.183, 5.822, 13.545], [9.691, 14.863, 2.254], [12.421, 14.613, 7.03], [11.331, 1.653, 4.191], [8.622, 4.036, 1.286], [12.343, 11.042, 8.722], [13.564, 14.735, 4.367], [3.179, 5.327, 3.874], [8.708, 13.995, 8.823], [1.462, 9.439, 3.047], [8.153, 7.673, 14.778], [5.443, 1.149, 6.414], [4.574, 4.279, 6.052], [5.759, 8.297, 10.975], [12.383, 7.282, 7.122], [6.024, 10.022, 1.514], [0.691, 11.307, 13.312], [9.498, 1.746, 6.666], [12.75, 13.909, 0.341], [7.884, 4.928, 9.007], [10.345, 8.13, 11.197], [2.416, 1.553, 3.547], [12.924, 3.627, 5.665], [8.551, 13.236, 13.306], [3.998, 8.827, 5.043], [1.137, 13.774, 2.198], [13.478, 6.503, 2.71], [10.113, 12.983, 6.043], [1.378, 11.324, 10.379], [0.623, 12.551, 4.723], [13.092, 2.708, 12.397], [10.476, 1.044, 14.919], [9.346, 8.598, 7.98], [15.06, 7.852, 4.879], [4.437, 12.972, 14.192], [12.043, 9.3, 4.933], [14.81, 8.199, 10.807], [6.053, 13.887, 11.899], [3.626, 2.594, 9.666], [14.389, 1.895, 8.826], [12.115, 4.911, 9.431], [12.701, 8.417, 14.505], [7.864, 11.178, 4.933], [9.136, 11.004, 2.4], [12.638, 2.479, 1.335], [8.045, 2.049, 9.199], [0.932, 5.377, 7.886], [7.644, 10.75, 8.492], [6.131, 4.615, 2.442], [3.046, 6.91, 8.824], [6.823, 4.926, 11.634], [7.643, 10.75, 12.39], [7.945, 7.297, 4.174], [5.59, 13.959, 2.896], [9.456, 4.267, 12.829], [5.519, 13.86, 7.958], [3.751, 11.701, 1.911], [8.638, 4.243, 5.831], [2.699, 5.433, 12.612], [14.527, 11.741, 1.006], [1.045, 9.485, 7.126], [6.215, 1.666, 12.237], [2.514, 7.479, 1.337], [11.103, 11.733, 14.535], [14.759, 4.067, 2.859], [11.239, 14.494, 9.875], [0.071, 0.338, 11.127], [7.404, 1.208, 3.084], [11.919, 11.6, 11.655], [4.062, 8.787, 13.064], [2.336, 13.93, 10.421], [9.884, 6.53, 1.545], [11.49, 12.012, 3.594], [4.935, 10.163, 8.945], [4.683, 5.067, 14.882], [3.253, 1.3, 13.455], [4.531, 11.741, 6.238], [0.966, 1.619, 6.021], [10.213, 1.928, 11.175], [11.025, 5.38, 4.683], [6.135, 7.57, 6.316], [6.74, 1.519, 0.042], [0.757, 0.093, 14.27], [14.371, 12.853, 8.238]]}}, "structure_relaxed_by_dft": {"cubic_cell_side_angstrom": 15.173, "positions_angstrom": {"Ge": [[11.452, 6.097, 11.717], [14.064, 9.996, 12.691], [2.307, 13.862, 6.546], [5.78, 10.813, 14.155], [1.701, 2.651, 11.715], [3.785, 15.041, 4.747], [10.386, 9.315, 13.651], [4.533, 7.042, 2.337], [14.455, 2.405, 14.729], [4.418, 2.871, 1.069], [2.667, 3.297, 7.385], [4.156, 5.008, 10.756], [14.431, 9.029, 8.731], [9.272, 9.111, 5.154], [14.945, 4.278, 10.335]], "Te": [[0.857, 4.293, 0.467], [13.327, 5.88, 13.564], [9.726, 14.917, 2.222], [12.453, 14.696, 6.972], [11.329, 1.657, 4.321], [8.487, 3.971, 0.94], [12.715, 11.059, 8.815], [13.659, 14.971, 4.322], [2.958, 5.591, 4.2], [8.872, 14.162, 8.912], [1.228, 9.516, 3.256], [8.657, 7.412, 14.42], [5.489, 1.071, 6.402], [4.663, 4.317, 5.971], [6.028, 8.309, 11.179], [12.818, 7.219, 7.597], [6.151, 9.877, 1.429], [0.973, 11.404, 13.509], [9.398, 1.632, 6.882], [12.881, 14.106, 0.503], [7.658, 4.85, 8.871], [10.747, 8.494, 11.118], [2.422, 1.803, 3.578], [12.807, 3.685, 5.763], [8.594, 13.497, 13.362], [4.001, 8.465, 4.855], [1.307, 13.414, 2.247], [13.401, 6.638, 2.968], [10.123, 12.998, 5.915], [1.731, 11.406, 10.741], [0.443, 12.691, 4.895], [13.29, 2.827, 12.419], [10.486, 1.048, 15.028], [9.346, 8.622, 7.74], [14.992, 7.833, 5.074], [4.59, 13.134, 14.392], [11.818, 9.484, 4.514], [0.01, 8.239, 11.084], [6.099, 14.188, 12.174], [3.725, 2.499, 9.756], [14.554, 1.976, 8.872], [12.306, 5.083, 9.385], [13.018, 8.48, 14.642], [7.763, 11.27, 4.827], [8.663, 11.145, 2.177], [12.525, 2.569, 1.324], [8.088, 2.038, 9.39], [1.179, 5.406, 7.968], [7.768, 10.789, 8.467], [6.281, 4.374, 2.644], [3.259, 6.86, 9.073], [6.638, 4.948, 11.675], [7.872, 10.921, 12.541], [7.949, 7.192, 3.9], [5.479, 14.02, 2.958], [9.626, 4.476, 12.737], [5.564, 13.851, 7.94], [3.688, 11.622, 1.977], [8.57, 4.187, 5.998], [2.668, 5.454, 12.898], [14.461, 11.799, 1.164], [1.354, 9.414, 7.283], [6.263, 1.995, 12.379], [2.016, 7.644, 1.391], [11.385, 11.924, 14.567], [14.675, 4.15, 2.95], [11.421, 14.436, 9.888], [0.168, 0.334, 11.124], [7.374, 1.127, 3.108], [12.32, 11.827, 11.821], [4.253, 8.914, 13.175], [2.513, 14.027, 10.52], [9.931, 6.49, 1.529], [11.44, 12.067, 3.587], [5.144, 10.098, 9.095], [4.65, 5.233, 14.918], [3.077, 1.378, 13.692], [4.179, 11.886, 6.514], [0.965, 1.77, 6.006], [10.4, 2.195, 11.21], [10.884, 5.485, 4.857], [6.185, 7.552, 6.201], [6.725, 1.581, 0.142], [0.643, 0.137, 14.407], [14.554, 12.971, 7.925]]}}, "run_times": ["melt and quench on a learned NEP in LAMMPS, and an anneal on PET-MAD-S 1.6, 6 runs (100 atoms): 1,065 to 1,109 s each on 4 vCPUs (AMD EPYC).", "r²SCAN+rVV10 relaxation in VASP, 6 runs (100 atoms): 1,198 to 3,323 s each on 16 vCPUs (AMD EPYC, Intel Xeon).", "a step, with no result, 4 runs: 62 to 9,952 s each on 16 vCPUs (AMD EPYC, Intel Xeon).", "r²SCAN+rVV10 elastic constants in VASP, 6 runs (100 atoms): 978 to 1,818 s each on 16 vCPUs (AMD EPYC, Intel Xeon).", "HSE06 levels in VASP, 4 runs (100 atoms): 184 to 229 s each on 16 vCPUs (AMD EPYC, Intel Xeon).", "r²SCAN optical spectrum in VASP, 4 runs (100 atoms): 451 to 841 s each on 16 vCPUs (AMD EPYC, Intel Xeon)."]}